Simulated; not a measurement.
{"formula": "PtAlSi", "space_group": "F-43m", "property": "plasma frequency and Fermi velocity", "method": {"name": "r²SCAN", "program": "The DFT code and BoltzTraP2 26.3.1", "known_error": "In our tests on 28 metals, its plasma frequencies missed the measured ones by 13% in the median and were mostly too high, most of all in the magnets Fe and FeSn, at 1.7 and 2.6 times the measured."}, "notes": ["BoltzTraP2 interpolated the bands from 145 irreducible k-points. The sums over the Fermi surface are at 300 K, without spin–orbit coupling. The plasma frequency is Drude's, unscreened. All electrons are taken to have one mean free path λ, which isn't calculated. Correlations that make electrons heavier are left out."], "values": {"plasma_frequency_eV": 7.32, "rms_fermi_velocity_1e5_m_per_s": 10.5, "resistivity_times_mean_free_path_1e-16_ohm_m2": 10.1}, "structure": {"cell": {"a": 5.799}, "sites": [["Pt", "4a", 0, 0, 0], ["Al", "4c", 0.25, 0.25, 0.25], ["Si", "4d", 0.75, 0.75, 0.75]], "relaxed_in": "r²SCAN", "starting_structure": "a calculated one from the Alexandria database"}, "ground_state": {"method": "r²SCAN", "program": "dft", "energy_above_hull_meV_per_atom": 0, "magnetic_order": "none"}, "notes_on_the_results": {"notes": ["On their own k-mesh, these sums have 0.30 states per eV and atom at the Fermi level."]}, "run_times": {"this_property": ["r²SCAN single point with band energies, 3 runs (3 atoms, 1,024 k-points): from 6 s (bands at 56 k-points) to 10 s (bands at 320 k-points) on 4 vCPUs (AMD EPYC), summing to 23 s.", "BoltzTraP2, band interpolation and Boltzmann transport, 2 runs (3 atoms, 3 bands): 6 s (56 irreducible k-points) and 6 s (145 irreducible k-points) on 4 vCPUs (Intel Xeon).", "Together these used 2.3 vCPU-minutes."]}}